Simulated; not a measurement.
{"material": "amorphous SiO₂/largely crystalline HfO₂ with an oxide layer of 75% Nb and 25% B", "family": "dipole layers between amorphous silica and largely crystalline hafnia", "design": {"dopant": "Nb", "codopant": "B", "share": 25}, "added_cations_1e14_per_cm2": {"B": 1.81, "Nb": 5.44}, "method": "Learned potentials made this structure. NEP89 quenched the two films, and PET-MAD relaxed them, and then, with every mass set to 25 u, melted the middle of the stack at 5000 K, held it at 3200 K for 4.5 ps, cooled it to 1400 K in 9 ps and then to 100 K, and relaxed it. r²SCAN at 500 eV (PAW, Γ point, dipole correction) then relaxed it for up to 12 steps, towards 0.12 eV/Å. Atoms tagged 0 stayed where the potentials put them, and those tagged 2 moved as one body. The undoped stacks' and crystalline oxides' values were calculated beforehand in the DFT code, with the same PAW files. A threshold shift is the vacuum step of a blank, which is the same stack with a layer of HfO₂, less this stack's.", "check_against_measurements": "This method missed its check: for six elements, differences between mean shifts were 0.32 V off, where 0.25 was allowed and predicting no change gives 0.44. That supports a large change's direction, and not its size. The other quantities are unchecked. No measured shift was compared for B. No measured shift was compared for Nb.", "limits": "There is no silicon channel, gate metal or fixed charge, and the layer was put at the interface by hand. The potentials have no explicit long-range electrostatics. PET-MAD's energies favour large dipoles more than r²SCAN's do, so it probably exaggerates differences between layers. The slab's free faces can set its gap. The melt's height is fixed by an assumed volume for each oxide, which the added thickness mostly repeats.", "note": "This is one small glass. Its step scatters from glass to glass by 0.6 to 1.2 V, depending on the layer, so only the mean of many is a prediction. A state's shares are as the DFT code divides it among the atoms, and another division would give other shares.", "zero_of_the_shifts": "The blank only adds HfO₂ to HfO₂, which should shift nothing, yet its vacuum step lies 0.26 ± 0.05 V from that of the stack with no layer, for an unknown cause. So the zero of these shifts is unsure by about that much, and those from the blank were mostly more negative than the measured ones. This layer's mean shift is negative from the blank and positive from the stack with no layer, so the calculation doesn't show which way it moves a threshold.", "threshold_shift_of_all_cells_V": {"mean": -0.247, "standard_error": 0.063, "cells": 122, "mean_from_the_stack_with_no_layer": 0.011}, "r2SCAN": {"vacuum_step_hafnia_less_silica_eV": -0.356, "slab_gap_eV": 3.115, "highest_filled_state_shares": {"O": 0.95, "Si": 0.0, "Hf": 0.05, "B": 0.0, "Nb": 0.0}, "lowest_empty_state_shares": {"O": 0.32, "Si": 0.01, "Hf": 0.02, "B": 0.0, "Nb": 0.65}, "threshold_shift_V": -1.647, "largest_force_left_eV_per_angstrom": 0.087, "dopants": {"B": {"effective_coordination_number": 2.99, "oxygen_bond_angstrom": 1.372, "share_of_its_oxygens_on_Si": 0.2, "share_of_its_oxygens_on_Hf": 0.2}, "Nb": {"effective_coordination_number": 4.44, "oxygen_bond_angstrom": 1.909, "share_of_its_oxygens_on_Si": 0.05, "share_of_its_oxygens_on_Hf": 0.57}}, "Si_O_Si_bridges": 47, "oxygens_on_one_Si": 2, "O_O_bonds": 0}, "structure_from_the_learned_potentials": {"cell_angstrom": [10.5, 10.5, 30.0], "elements": "O O Si O Si Si Si O O O O Si O O O O O O O Si O Si O Si O Si Si O O Si O Si O O O O O Si O O Si O Si Si O O Si O O O O Si Si O O O Si O Si O O O O O O O O Si O Si Si O Hf O O Hf O Hf O O Hf O Hf O O O O O Hf Hf O O Hf O O O O Hf O O Hf O O O O O O O Hf Hf O O O O Hf O Hf O Hf Hf O O Hf Hf Hf O O Hf O O Hf O Hf O O O O Hf O Hf O O O O B O O O O O O O O O O Nb O Nb Nb O O Nb B Nb O Nb O O O O", "tags": "01110001101101101001010101101101101111000100010111111011000110001001110122111111122221211221121121211211112212212122222112221121222221112211212111111111111111111111111111", "positions_angstrom": [[1.367, 3.552, 9.123], [4.952, 3.723, 11.976], [6.865, 4.908, 9.612], [8.601, 5.233, 12.47], [2.68, 0.043, 7.328], [1.785, 3.06, 7.627], [7.221, 2.867, 6.012], [4.566, 9.003, 13.174], [8.856, 8.954, 10.951], [1.906, 1.447, 7.56], [6.3, 9.24, 11.401], [3.731, 7.837, 12.404], [5.672, 4.278, 8.715], [1.291, 1.543, 20.859], [3.356, 4.98, 10.353], [3.459, 10.0, 8.674], [1.432, 4.16, 11.864], [0.466, 3.497, 6.702], [2.461, 7.602, 8.654], [0.442, 3.315, 12.826], [6.526, 1.433, 5.61], [0.878, 8.077, 13.284], [8.234, 2.994, 7.364], [7.566, 9.858, 10.634], [9.153, 5.465, 6.634], [4.642, 5.208, 11.355], [7.729, 1.192, 12.875], [6.089, 9.77, 6.844], [7.795, 0.834, 11.273], [5.497, 10.122, 12.503], [8.081, 5.749, 8.952], [10.427, 9.265, 10.878], [10.418, 6.909, 13.824], [5.876, 3.805, 6.225], [0.955, 1.883, 13.431], [0.622, 8.088, 11.699], [5.97, 5.8, 10.638], [2.243, 3.793, 10.492], [10.291, 7.312, 7.947], [7.688, 7.738, 7.422], [4.943, 3.433, 7.535], [9.105, 0.715, 13.565], [8.811, 6.591, 7.755], [9.366, 3.856, 6.482], [3.839, 0.305, 6.18], [3.633, 8.311, 10.836], [5.399, 0.698, 6.577], [2.988, 2.407, 10.924], [9.715, 2.959, 11.822], [4.312, 6.329, 12.471], [2.433, 7.751, 13.382], [9.475, 5.597, 13.802], [8.288, 3.727, 11.914], [5.242, 8.067, 8.634], [7.58, 3.754, 10.486], [10.429, 4.286, 14.037], [3.756, 8.474, 9.206], [8.5, 3.417, 5.092], [6.584, 8.789, 8.012], [4.824, 0.878, 11.719], [0.566, 9.6, 13.95], [1.533, 9.385, 7.031], [3.312, 3.668, 7.325], [7.314, 9.8, 9.061], [6.529, 0.329, 13.553], [0.505, 9.265, 9.424], [5.182, 1.82, 7.767], [0.148, 0.5, 13.14], [7.469, 2.79, 12.986], [4.14, 2.302, 12.07], [1.046, 8.33, 8.21], [0.303, 0.179, 11.571], [8.397, 9.584, 23.374], [4.899, 0.519, 24.901], [0.239, 6.838, 18.938], [1.303, 0.013, 19.456], [1.49, 9.384, 21.253], [4.926, 5.295, 19.58], [8.389, 9.215, 21.319], [4.756, 9.34, 21.142], [10.104, 2.747, 20.826], [10.144, 5.452, 23.092], [1.393, 4.332, 23.378], [3.147, 0.196, 23.089], [3.145, 5.443, 23.083], [8.441, 8.97, 15.155], [10.147, 0.201, 23.081], [6.631, 3.961, 19.252], [1.448, 5.326, 19.716], [6.647, 6.919, 24.474], [1.395, 0.518, 24.902], [10.258, 7.917, 16.4], [5.099, 0.058, 19.446], [1.392, 2.96, 24.852], [8.394, 4.057, 21.157], [2.891, 7.821, 16.462], [4.892, 2.961, 24.856], [8.241, 5.198, 19.143], [3.145, 2.917, 22.896], [1.341, 2.999, 17.107], [6.689, 2.651, 20.77], [8.394, 5.771, 24.908], [3.167, 6.34, 19.423], [1.426, 4.021, 21.279], [1.385, 6.748, 21.187], [4.925, 1.531, 20.944], [10.146, 8.174, 22.895], [6.646, 8.173, 22.891], [6.718, 7.787, 20.779], [10.147, 6.922, 24.48], [4.896, 5.77, 24.897], [4.923, 6.784, 21.105], [10.147, 2.925, 22.894], [10.246, 4.119, 19.29], [3.147, 6.916, 24.47], [3.146, 8.169, 22.887], [10.148, 1.668, 24.476], [6.648, 0.2, 23.084], [6.647, 1.666, 24.479], [3.138, 2.492, 20.744], [8.482, 1.501, 21.048], [8.397, 0.518, 24.902], [1.396, 9.583, 23.373], [3.146, 1.666, 24.48], [10.203, 7.913, 20.82], [4.822, 4.017, 21.179], [8.396, 8.213, 24.847], [3.185, 7.91, 20.777], [4.895, 8.211, 24.845], [8.398, 2.96, 24.849], [4.896, 4.328, 23.377], [6.647, 5.448, 23.086], [8.396, 4.335, 23.379], [4.512, 8.648, 18.51], [5.165, 0.206, 17.264], [8.584, 6.711, 20.625], [1.398, 8.212, 24.846], [4.898, 9.582, 23.373], [6.746, 1.257, 19.247], [8.341, 10.486, 19.648], [1.398, 5.77, 24.903], [3.165, 0.857, 19.262], [6.641, 2.921, 22.898], [2.941, 3.77, 19.114], [3.688, 2.689, 14.872], [0.912, 9.887, 17.279], [4.546, 4.987, 17.494], [10.034, 1.474, 18.943], [2.141, 8.673, 19.031], [8.522, 10.069, 17.553], [3.882, 10.172, 15.497], [6.074, 7.74, 16.109], [9.804, 1.396, 16.043], [3.162, 3.915, 15.15], [1.733, 5.667, 17.3], [1.258, 7.79, 17.548], [4.173, 2.031, 16.002], [9.718, 9.967, 16.256], [2.926, 4.294, 17.04], [8.743, 3.949, 17.341], [3.74, 2.146, 13.634], [10.055, 2.695, 17.417], [4.41, 0.69, 16.22], [7.961, 7.357, 16.047], [8.34, 6.67, 17.651], [4.526, 8.718, 16.705], [6.534, 6.415, 19.269], [10.072, 9.396, 19.498], [8.353, 5.894, 14.933], [6.767, 9.237, 19.419]]}, "structure_after_r2SCAN": {"cell_angstrom": [10.5, 10.5, 30.0], "elements": "O O Si O Si Si Si O O O O Si O O O O O O O Si O Si O Si O Si Si O O Si O Si O O O O O Si O O Si O Si Si O O Si O O O O Si Si O O O Si O Si O O O O O O O O Si O Si Si O Hf O O Hf O Hf O O Hf O Hf O O O O O Hf Hf O O Hf O O O O Hf O O Hf O O O O O O O Hf Hf O O O O Hf O Hf O Hf Hf O O Hf Hf Hf O O Hf O O Hf O Hf O O O O Hf O Hf O O O O B O O O O O O O O O O Nb O Nb Nb O O Nb B Nb O Nb O O O O", "tags": "01110001101101101001010101101101101111000100010111111011000110001001110122111111122221211221121121211211112212212122222112221121222221112211212111111111111111111111111111", "positions_angstrom": [[1.367, 3.552, 9.123], [4.932, 3.72, 12.023], [6.863, 4.906, 9.626], [8.541, 5.209, 12.569], [2.68, 0.043, 7.328], [1.785, 3.06, 7.627], [7.221, 2.867, 6.012], [4.539, 8.985, 13.17], [8.831, 8.895, 10.915], [1.906, 1.447, 7.56], [6.266, 9.244, 11.389], [3.709, 7.824, 12.402], [5.672, 4.278, 8.715], [1.329, 1.325, 21.138], [3.348, 4.951, 10.368], [3.459, 10.0, 8.674], [1.391, 4.156, 11.866], [0.466, 3.497, 6.702], [2.461, 7.602, 8.654], [0.42, 3.296, 12.841], [6.526, 1.433, 5.61], [0.852, 8.043, 13.288], [8.234, 2.994, 7.364], [7.556, 9.834, 10.641], [9.153, 5.465, 6.634], [4.63, 5.19, 11.372], [7.73, 1.151, 12.907], [6.089, 9.77, 6.844], [7.818, 0.789, 11.304], [5.482, 10.105, 12.526], [8.081, 5.749, 8.952], [10.401, 9.234, 10.877], [10.385, 6.889, 13.846], [5.876, 3.805, 6.225], [0.945, 1.856, 13.418], [0.586, 8.055, 11.701], [5.953, 5.787, 10.642], [2.227, 3.774, 10.519], [10.291, 7.312, 7.947], [7.688, 7.738, 7.422], [4.943, 3.433, 7.535], [9.102, 0.717, 13.627], [8.811, 6.591, 7.755], [9.366, 3.856, 6.482], [3.839, 0.305, 6.18], [3.621, 8.304, 10.83], [5.399, 0.698, 6.577], [2.962, 2.399, 11.001], [9.683, 2.96, 11.846], [4.307, 6.325, 12.469], [2.406, 7.705, 13.361], [9.456, 5.566, 13.883], [8.254, 3.717, 11.965], [5.242, 8.067, 8.634], [7.573, 3.766, 10.519], [10.427, 4.259, 14.059], [3.756, 8.474, 9.206], [8.5, 3.417, 5.092], [6.584, 8.789, 8.012], [4.804, 0.889, 11.794], [0.58, 9.567, 13.942], [1.533, 9.385, 7.031], [3.312, 3.668, 7.325], [7.314, 9.8, 9.061], [6.544, 0.263, 13.571], [0.505, 9.265, 9.424], [5.182, 1.82, 7.767], [0.128, 0.465, 13.169], [7.435, 2.744, 12.998], [4.114, 2.306, 12.161], [1.046, 8.33, 8.21], [0.23, 0.148, 11.588], [8.446, 9.337, 23.624], [4.948, 0.272, 25.152], [0.316, 6.65, 19.154], [1.356, -0.181, 19.733], [1.538, 9.15, 21.498], [4.976, 5.086, 19.832], [8.446, 8.983, 21.561], [4.789, 9.116, 21.36], [10.149, 2.544, 21.076], [10.193, 5.205, 23.343], [1.441, 4.085, 23.628], [3.196, -0.051, 23.34], [3.194, 5.196, 23.334], [8.572, 8.877, 15.36], [10.196, -0.046, 23.332], [6.672, 3.759, 19.503], [1.509, 5.111, 19.951], [6.695, 6.672, 24.725], [1.443, 0.271, 25.153], [10.325, 7.766, 16.619], [5.142, -0.126, 19.668], [1.441, 2.713, 25.103], [8.441, 3.835, 21.402], [2.969, 7.696, 16.686], [4.94, 2.714, 25.107], [8.264, 5.011, 19.352], [3.193, 2.67, 23.146], [1.362, 2.898, 17.347], [6.74, 2.435, 21.018], [8.442, 5.524, 25.159], [3.226, 6.136, 19.682], [1.483, 3.802, 21.514], [1.423, 6.521, 21.418], [4.982, 1.312, 21.19], [10.194, 7.927, 23.146], [6.694, 7.926, 23.142], [6.762, 7.579, 21.015], [10.195, 6.675, 24.731], [4.944, 5.523, 25.148], [4.981, 6.561, 21.35], [10.196, 2.678, 23.145], [10.294, 3.924, 19.522], [3.195, 6.669, 24.721], [3.194, 7.922, 23.138], [10.196, 1.421, 24.726], [6.696, -0.047, 23.335], [6.695, 1.419, 24.73], [3.186, 2.284, 20.994], [8.537, 1.28, 21.298], [8.446, 0.271, 25.152], [1.444, 9.336, 23.624], [3.195, 1.419, 24.731], [10.25, 7.702, 21.066], [4.859, 3.794, 21.426], [8.444, 7.966, 25.098], [3.228, 7.685, 21.039], [4.944, 7.964, 25.096], [8.446, 2.713, 25.1], [4.944, 4.081, 23.628], [6.695, 5.2, 23.336], [8.445, 4.088, 23.63], [4.597, 8.509, 18.673], [5.068, 0.142, 17.484], [8.64, 6.502, 20.829], [1.447, 7.965, 25.097], [4.946, 9.335, 23.624], [6.802, 1.056, 19.482], [8.393, 10.275, 19.903], [1.447, 5.524, 25.154], [3.2, 0.674, 19.539], [6.69, 2.674, 23.149], [3.005, 3.57, 19.342], [3.657, 2.629, 15.004], [0.976, 9.717, 17.539], [4.61, 4.793, 17.722], [10.095, 1.296, 19.192], [2.224, 8.482, 19.266], [8.574, 9.868, 17.808], [3.976, 10.044, 15.605], [6.18, 7.666, 16.303], [9.876, 1.251, 16.284], [3.141, 3.841, 15.326], [1.84, 5.538, 17.532], [1.327, 7.616, 17.79], [4.099, 1.917, 16.126], [9.792, 9.841, 16.525], [2.993, 4.136, 17.254], [8.768, 3.779, 17.582], [3.742, 2.152, 13.732], [10.099, 2.549, 17.686], [4.379, 0.585, 16.374], [8.062, 7.254, 16.26], [8.386, 6.495, 17.846], [4.593, 8.613, 16.875], [6.574, 6.223, 19.49], [10.133, 9.2, 19.748], [8.405, 5.818, 15.083], [6.815, 9.043, 19.674]]}, "run_times": ["melt and quench of 2 cells with the learned potential PET-MAD, 64 runs (170 atoms): 2,084 to 5,626 s each on 4 vCPUs (AMD EPYC, Intel Xeon).", "r²SCAN relaxation, 126 runs (170 atoms): 123 to 1,141 s each on 16 vCPUs (AMD EPYC, Intel Xeon).", "HSE06 single point, 4 runs (170 atoms): 560 to 1,243 s each on 16 vCPUs (Intel Xeon)."]}